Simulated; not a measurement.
{"material": "amorphous SiO₂/largely crystalline HfO₂ with an oxide layer of 50% Nb and 50% Tm", "family": "dipole layers between amorphous silica and largely crystalline hafnia", "design": {"dopant": "Tm", "codopant": "Nb", "share": 50}, "added_cations_1e14_per_cm2": {"Nb": 3.63, "Tm": 3.63}, "method": "Learned potentials made this structure. NEP89 quenched the two films, and PET-MAD relaxed them, and then, with every mass set to 25 u, melted the middle of the stack at 5000 K, held it at 3200 K for 4.5 ps, cooled it to 1400 K in 9 ps and then to 100 K, and relaxed it. r²SCAN in our DFT code at 500 eV (PAW, Γ point, dipole correction) then relaxed it for up to 12 steps, towards 0.12 eV/Å. Atoms tagged 0 stayed where the potentials put them, and those tagged 2 moved as one body. The undoped stacks' and crystalline oxides' values were calculated beforehand in our DFT code, with the same PAW files. A threshold shift is the vacuum step of a blank, which is the same stack with a layer of HfO₂, less this stack's. The learned potential is poor for open 4f shells, so it melted Lu in place of Tm, and only the DFT relaxation tells the two apart. There Tm is trivalent, with its 4f electrons held in the core, so their levels are left out of the gap.", "check_against_measurements": "This method missed its check: for six elements, differences between mean shifts were 0.32 V off, where 0.25 was allowed and predicting no change gives 0.44. That supports a large change's direction, and not its size. The other quantities are unchecked. No measured shift was compared for Nb. No measured shift was compared for Tm.", "limits": "There is no silicon channel, gate metal or fixed charge, and the layer was put at the interface by hand. The potentials have no explicit long-range electrostatics. PET-MAD's energies favour large dipoles more than r²SCAN's do, so it probably exaggerates differences between layers. The slab's free faces can set its gap. The melt's height is fixed by an assumed volume for each oxide, which the added thickness mostly repeats.", "note": "This is one small glass. Its step scatters from glass to glass by 0.6 to 1.2 V, depending on the layer, so only the mean of many is a prediction. A state's shares are as our DFT code divides it among the atoms, and another division would give other shares.", "caution": "Some of these results are doubtful; see the notes after them.", "zero_of_the_shifts": "The blank only adds HfO₂ to HfO₂, which should shift nothing, yet its vacuum step lies 0.26 ± 0.05 V from that of the stack with no layer, for an unknown cause. So the zero of these shifts is unsure by about that much, and those from the blank were mostly more negative than the measured ones. This layer's mean shift is negative from the blank and positive from the stack with no layer, so the calculation doesn't show which way it moves a threshold.", "threshold_shift_of_all_cells_V": {"mean": -0.153, "standard_error": 0.073, "cells": 128, "mean_from_the_stack_with_no_layer": 0.112}, "r2SCAN": {"vacuum_step_hafnia_less_silica_eV": -0.98, "slab_gap_eV": 3.486, "highest_filled_state_shares": {"O": 0.95, "Si": 0.0, "Hf": 0.04, "Nb": 0.0, "Tm": 0.01}, "lowest_empty_state_shares": {"O": 0.34, "Si": 0.0, "Hf": 0.06, "Nb": 0.59, "Tm": 0.0}, "threshold_shift_V": -0.665, "largest_force_left_eV_per_angstrom": 0.065, "dopants": {"Nb": {"effective_coordination_number": 4.28, "oxygen_bond_angstrom": 1.894, "share_of_its_oxygens_on_Si": 0.22, "share_of_its_oxygens_on_Hf": 0.67}, "Tm": {"effective_coordination_number": 5.76, "oxygen_bond_angstrom": 2.235, "share_of_its_oxygens_on_Si": 0.21, "share_of_its_oxygens_on_Hf": 0.74}}, "Si_O_Si_bridges": 45, "oxygens_on_one_Si": 6, "O_O_bonds": 0}, "structure_from_the_learned_potentials": {"cell_angstrom": [10.5, 10.5, 29.0], "elements": "O Si Si O O Si Si O O Si O O Si O O O O O Si O O O O O O O O O Si O O Si O O O Si Si O O O Si O O O Si O O Si O O Si Si Si O Si O O O O Si O O Si Si Si O Si Si O O O O O O Hf O Hf Hf O O O O Hf Hf O Hf O O O O O O Hf Hf O O Hf Hf O O Hf O O Hf Hf O O O O Hf Hf O O Hf O O Hf O O O O O Hf O O Hf O Hf O Hf O O O O Hf O O O Hf O O O O Hf O O O O O Nb Tm Nb O O Tm O O O O Tm O Nb Nb O O O Tm O", "tags": "011101000001011010001111010101010000000011110111101000111001010111011001112211222121221112221211221122122221111211211122121212111222221211221121111111111111111111111111", "positions_angstrom": [[0.079, 10.281, 7.491], [8.217, 2.972, 11.141], [7.102, 5.705, 10.67], [0.771, 3.677, 9.636], [1.404, 2.57, 7.287], [6.782, 3.408, 8.89], [5.028, 10.358, 6.855], [2.867, 2.865, 5.177], [10.083, 4.404, 7.51], [9.795, 4.608, 5.899], [2.537, 8.238, 8.259], [8.202, 2.906, 9.546], [1.362, 2.436, 5.665], [9.321, 9.157, 11.481], [4.909, 0.33, 10.828], [9.0, 10.304, 5.332], [8.142, 6.938, 10.519], [5.268, 10.115, 8.434], [1.043, 3.939, 8.087], [8.203, 4.44, 5.548], [8.71, 9.089, 8.931], [5.709, 6.208, 11.313], [1.193, 10.45, 12.087], [0.858, 9.171, 9.823], [4.459, 1.349, 6.551], [6.988, 8.231, 14.999], [0.972, 0.906, 5.275], [4.422, 8.204, 10.179], [0.024, 10.211, 5.853], [0.932, 4.82, 11.969], [4.045, 9.175, 6.322], [5.502, 1.817, 11.19], [6.815, 3.069, 7.331], [0.403, 8.743, 5.332], [2.076, 5.134, 7.692], [9.358, 0.05, 8.543], [3.682, 5.298, 7.914], [0.218, 3.483, 5.138], [10.279, 6.094, 5.449], [7.656, 1.917, 5.212], [4.279, 6.65, 10.67], [0.805, 7.154, 12.932], [7.764, 4.515, 11.648], [4.431, 2.19, 12.312], [0.621, 7.326, 6.072], [3.957, 5.573, 9.484], [7.09, 1.96, 11.757], [5.325, 9.535, 9.954], [6.769, 9.165, 10.57], [2.228, 7.192, 5.861], [0.166, 6.962, 14.436], [4.264, 2.882, 6.023], [7.805, 0.562, 6.077], [8.265, 0.832, 7.622], [0.128, 10.045, 10.968], [5.61, 2.68, 9.778], [6.785, 5.008, 9.227], [6.435, 10.212, 6.072], [4.238, 3.925, 7.28], [1.459, 6.338, 11.687], [4.31, 6.599, 7.16], [1.056, 6.707, 10.134], [3.308, 7.849, 6.87], [0.782, 3.384, 11.218], [1.12, 7.853, 8.953], [9.89, 0.694, 9.96], [7.058, 3.302, 5.76], [8.248, 8.565, 10.4], [3.081, 6.515, 11.746], [5.545, 3.432, 5.143], [0.199, 7.421, 7.656], [9.707, 2.91, 11.83], [9.152, 7.449, 20.211], [4.296, 3.924, 20.238], [4.213, 3.912, 22.336], [0.331, 3.915, 23.81], [5.2, 9.164, 19.444], [8.574, 5.571, 19.266], [5.628, 5.667, 21.853], [3.098, 5.662, 22.048], [2.773, 0.411, 23.858], [3.051, 9.373, 18.799], [6.876, 2.162, 23.436], [5.229, 5.6, 19.461], [8.35, 5.663, 22.048], [6.877, 9.161, 23.436], [0.17, 5.648, 18.745], [8.515, 5.577, 17.292], [3.706, 0.385, 16.14], [8.022, 7.411, 23.86], [5.582, 3.915, 23.808], [5.626, 2.165, 21.851], [3.275, 6.318, 16.591], [1.628, 9.16, 23.438], [6.973, 10.192, 19.602], [5.42, 8.622, 17.556], [1.627, 5.661, 23.439], [4.214, 7.413, 22.337], [0.732, 0.435, 16.622], [4.724, 6.972, 15.46], [1.627, 2.162, 23.436], [0.331, 0.415, 23.81], [0.076, 2.936, 17.804], [9.464, 3.912, 22.336], [9.463, 7.414, 22.336], [0.331, 7.417, 23.812], [0.376, 2.166, 21.853], [2.464, 4.453, 16.326], [9.4, 0.592, 20.172], [3.077, 2.607, 15.991], [1.679, 5.561, 19.948], [3.1, 9.161, 22.048], [1.736, 0.786, 20.072], [6.435, 1.936, 16.537], [8.023, 0.411, 23.859], [9.385, 3.692, 20.219], [9.676, 1.836, 16.351], [1.818, 3.501, 19.984], [2.772, 7.409, 23.861], [3.099, 2.164, 22.047], [5.138, 5.456, 17.482], [8.349, 9.163, 22.048], [3.518, 2.128, 19.627], [2.773, 3.912, 23.862], [6.535, 0.132, 15.845], [9.463, 0.413, 22.335], [4.371, 0.408, 20.277], [7.194, 2.157, 19.662], [1.23, 6.526, 15.594], [4.212, 0.413, 22.335], [5.581, 0.417, 23.809], [0.378, 5.667, 21.854], [8.349, 2.164, 22.046], [5.58, 7.416, 23.812], [8.724, 9.244, 19.383], [0.378, 9.166, 21.852], [8.122, 1.821, 17.914], [3.047, 6.028, 18.628], [6.878, 5.661, 23.438], [5.628, 9.166, 21.853], [4.586, 7.422, 20.254], [6.962, 4.177, 19.591], [8.023, 3.911, 23.861], [0.271, 2.252, 19.674], [5.566, 2.035, 18.54], [3.788, 10.092, 13.492], [4.937, 2.901, 15.719], [8.437, 8.93, 17.403], [2.331, 1.857, 14.271], [2.849, 0.984, 12.764], [6.597, 6.84, 16.834], [1.579, 9.267, 20.066], [0.295, 9.196, 18.804], [7.908, 2.874, 15.477], [4.892, 9.154, 15.341], [1.822, 7.505, 20.524], [9.856, 8.302, 14.872], [6.899, 6.789, 19.064], [9.579, 5.728, 14.511], [0.114, 4.934, 16.649], [1.883, 2.344, 11.555], [8.384, 9.313, 15.563], [2.343, 10.105, 17.079], [2.703, 8.469, 16.338], [10.486, 3.215, 15.184], [9.034, 0.447, 15.001], [8.977, 3.864, 13.943], [2.76, 1.865, 17.852]]}, "structure_after_r2SCAN": {"cell_angstrom": [10.5, 10.5, 29.0], "elements": "O Si Si O O Si Si O O Si O O Si O O O O O Si O O O O O O O O O Si O O Si O O O Si Si O O O Si O O O Si O O Si O O Si Si Si O Si O O O O Si O O Si Si Si O Si Si O O O O O O Hf O Hf Hf O O O O Hf Hf O Hf O O O O O O Hf Hf O O Hf Hf O O Hf O O Hf Hf O O O O Hf Hf O O Hf O O Hf O O O O O Hf O O Hf O Hf O Hf O O O O Hf O O O Hf O O O O Hf O O O O O Nb Tm Nb O O Tm O O O O Tm O Nb Nb O O O Tm O", "tags": "011101000001011010001111010101010000000011110111101000111001010111011001112211222121221112221211221122122221111211211122121212111222221211221121111111111111111111111111", "positions_angstrom": [[0.079, 10.281, 7.491], [8.26, 2.96, 11.118], [7.147, 5.734, 10.623], [0.709, 3.79, 9.624], [1.404, 2.57, 7.287], [6.829, 3.438, 8.876], [5.028, 10.358, 6.855], [2.867, 2.865, 5.177], [10.083, 4.404, 7.51], [9.795, 4.608, 5.899], [2.537, 8.238, 8.259], [8.242, 2.925, 9.522], [1.362, 2.436, 5.665], [9.31, 9.227, 11.482], [4.952, 0.367, 10.806], [9.0, 10.304, 5.332], [8.197, 6.961, 10.529], [5.268, 10.115, 8.434], [1.043, 3.939, 8.087], [8.203, 4.44, 5.548], [8.716, 9.092, 8.93], [5.758, 6.216, 11.282], [1.174, 10.63, 12.031], [0.848, 9.153, 9.854], [4.459, 1.349, 6.551], [7.174, 8.761, 14.674], [0.972, 0.906, 5.275], [4.428, 8.209, 10.185], [0.024, 10.211, 5.853], [0.843, 4.934, 11.987], [4.045, 9.175, 6.322], [5.539, 1.859, 11.141], [6.815, 3.069, 7.331], [0.403, 8.743, 5.332], [2.076, 5.134, 7.692], [9.358, 0.05, 8.543], [3.682, 5.298, 7.914], [0.218, 3.483, 5.138], [10.279, 6.094, 5.449], [7.656, 1.917, 5.212], [4.316, 6.645, 10.658], [0.874, 7.453, 12.671], [7.816, 4.538, 11.584], [4.467, 2.326, 12.214], [0.621, 7.326, 6.072], [3.996, 5.57, 9.472], [7.126, 1.952, 11.699], [5.33, 9.547, 9.957], [6.772, 9.158, 10.562], [2.228, 7.192, 5.861], [0.273, 7.493, 14.203], [4.264, 2.882, 6.023], [7.805, 0.562, 6.077], [8.265, 0.832, 7.622], [0.131, 10.093, 10.962], [5.645, 2.723, 9.736], [6.848, 5.047, 9.176], [6.435, 10.212, 6.072], [4.238, 3.925, 7.28], [1.499, 6.408, 11.619], [4.31, 6.599, 7.16], [1.128, 6.674, 10.054], [3.308, 7.849, 6.87], [0.778, 3.49, 11.19], [1.12, 7.866, 8.94], [9.896, 0.716, 9.932], [7.058, 3.302, 5.76], [8.261, 8.592, 10.409], [3.122, 6.458, 11.732], [5.545, 3.432, 5.143], [0.199, 7.421, 7.656], [9.757, 2.96, 11.778], [9.362, 8.112, 19.864], [4.506, 4.562, 19.908], [4.422, 4.564, 21.996], [0.54, 4.567, 23.471], [5.406, 9.784, 19.101], [8.786, 6.184, 18.966], [5.838, 6.319, 21.514], [3.308, 6.314, 21.708], [2.982, 1.063, 23.519], [3.282, 9.997, 18.504], [7.086, 2.813, 23.097], [5.446, 6.222, 19.141], [8.559, 6.314, 21.709], [7.087, 9.812, 23.097], [0.375, 6.271, 18.429], [8.691, 6.09, 17.01], [3.882, 0.899, 15.892], [8.231, 8.062, 23.52], [5.791, 4.567, 23.469], [5.835, 2.817, 21.511], [3.461, 6.846, 16.275], [1.837, 9.812, 23.098], [7.191, 10.774, 19.23], [5.625, 9.167, 17.236], [1.837, 6.313, 23.099], [4.424, 8.064, 21.998], [0.908, 1.009, 16.287], [4.908, 7.479, 15.132], [1.837, 2.813, 23.097], [0.541, 1.067, 23.47], [0.24, 3.496, 17.473], [9.674, 4.564, 21.997], [9.673, 8.066, 21.997], [0.54, 8.068, 23.473], [0.586, 2.818, 21.513], [2.626, 4.983, 16.02], [9.595, 1.252, 19.82], [3.183, 3.117, 15.698], [1.886, 6.196, 19.625], [3.309, 9.813, 21.709], [1.96, 1.407, 19.813], [6.582, 2.488, 16.193], [8.232, 1.063, 23.519], [9.615, 4.323, 19.884], [9.845, 2.384, 16.024], [2.038, 4.139, 19.639], [2.982, 8.061, 23.521], [3.308, 2.816, 21.708], [5.338, 6.014, 17.172], [8.558, 9.814, 21.709], [3.738, 2.759, 19.302], [2.983, 4.563, 23.522], [6.73, 0.682, 15.485], [9.672, 1.065, 21.996], [4.596, 1.046, 19.945], [7.398, 2.782, 19.312], [1.385, 7.078, 15.307], [4.422, 1.065, 21.996], [5.79, 1.068, 23.469], [0.588, 6.318, 21.514], [8.559, 2.815, 21.707], [5.79, 8.067, 23.472], [8.963, 9.891, 19.013], [0.587, 9.817, 21.513], [8.28, 2.396, 17.558], [3.25, 6.647, 18.309], [7.087, 6.313, 23.098], [5.837, 9.817, 21.514], [4.802, 8.058, 19.922], [7.174, 4.785, 19.291], [8.233, 4.563, 23.521], [0.5, 2.877, 19.35], [5.752, 2.657, 18.202], [3.786, 10.306, 13.346], [5.039, 3.402, 15.396], [8.672, 9.546, 17.042], [2.365, 2.185, 14.085], [2.835, 1.19, 12.652], [6.82, 7.371, 16.502], [1.817, 9.9, 19.769], [0.563, 9.871, 18.461], [8.046, 3.415, 15.141], [5.069, 9.65, 15.076], [2.044, 8.135, 20.235], [10.035, 8.891, 14.523], [7.116, 7.376, 18.725], [9.662, 6.296, 14.354], [0.287, 5.478, 16.37], [1.97, 2.517, 11.382], [8.536, 9.911, 15.205], [2.489, 10.626, 16.786], [2.871, 8.968, 16.104], [10.648, 3.766, 14.881], [9.222, 1.025, 14.624], [9.135, 4.439, 13.652], [2.914, 2.432, 17.564]]}, "notes_on_the_results": {"known_limit": "Where our DFT code holds a lanthanide's 4f shell in the core, it uses pslibrary's PAW files with an added f projector. That projector was set by agreement with VASP, so a repeat in VASP isn't wholly independent. "}, "run_times": ["melt and quench of 2 cells with the learned potential PET-MAD, 64 runs (168 atoms): 2,195 to 6,364 s each on 4 vCPUs (AMD EPYC, Intel Xeon).", "r²SCAN relaxation in our DFT code, 128 runs (168 atoms): 156 to 834 s each on 16 vCPUs (AMD EPYC, Intel Xeon).", "HSE06 single point in our DFT code, 4 runs (168 atoms): 662 to 961 s each on 16 vCPUs (AMD EPYC)."]}